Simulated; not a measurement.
{"formula": "ZnInAsTe", "space_group": "R3m", "property": "point defect", "of": {"defect": "interstitial H"}, "method": {"name": "HSE06 supercell at one k-point, with the atoms held where r²SCAN+rVV10 left them after a search in PBEsol, and corrected for its size", "program": "VASP 6.6.1, with our DFT code for the band gap and the permittivities, and pydefect 0.10.1 for the correction", "known_error": "Hydrogen's levels were 0.09 eV from measured ones on average in eight semiconductors."}, "notes": ["Charges from +1 to −1 were calculated, in a supercell of 48 atoms whose images lie 11.4 Å apart. There, at one mean-value k-point, away from Γ, VASP relaxed eleven defect structures with PBEsol, and then, with r²SCAN+rVV10, the best at each charge that the defect held. A relaxation stops, often at its first step in the second functional, once it is predicted to gain under 4 meV more in the first or 8 meV in the second, and that gain is counted. One that runs out of steps may have up to 50 meV left. The size correction (after Kumagai and Oba) uses a static permittivity of 12.9.", "Only its likeliest places were calculated, so a lower one may have been missed. Only the nearest neighbours are listed, so longer bonds may be left out.", "A shallow level's depth isn't the hybrid's own, since the model takes its mass and permittivity from the study in r²SCAN.", "The remaining notes are on the crystal's structure and ground state.", "Without spin–orbit coupling, a narrow gap in r²SCAN+rVV10 of a compound of Sb, Te, Hg or Tl can be too wide as well as too narrow.", "With spin–orbit coupling a gap in r²SCAN+rVV10 is usually too narrow, so it needn't be nearer the real one than the gap without."], "values": {"host_band_gap_eV": 1.01, "stable_charges": [1, 0], "transition_levels": [{"charges": "+1/0", "above_valence_band_eV": 1.01, "below_conduction_band_eV": 0.0, "kind": "shallow donor"}]}, "structure": {"cell": {"a": 4.303, "c": 21.095}, "sites": [["Zn", "3a", 0, 0, 0], ["In", "3a", 0, 0, 0.4875], ["As", "3a", 0, 0, 0.1149], ["Te", "3a", 0, 0, 0.6227]], "relaxed_in": "r²SCAN+rVV10", "starting_structure": "a calculated one, made by putting other elements into a structure from the Materials Project or the Crystallography Open Database and relaxing it with the learned potential PET-OMat"}, "ground_state": {"method": "r²SCAN+rVV10", "program": "our DFT code", "energy_above_hull_meV_per_atom": 10, "magnetic_order": "none"}, "notes_on_the_results": {"notes": ["VASP then ran HSE06 on three of the defect's structures and on the perfect cell, with the atoms held. Those are the states that were stable in r²SCAN or might become so, and the hybrid hasn't tested any other charge. The valence-band top is the perfect cell's highest level, moved by r²SCAN's step from its k-point to the true top, and the gap of 1.0 eV is HSE06's by our DFT code. These values leave out spin–orbit coupling, which narrows the ground state's gap by 0.19 eV.", "As the Fermi level rises through the gap, the defect's charge goes from +1 to 0. (+1/0) is shallow: no deeper state of its electron was found, and a hydrogen-like model with a calculated band mass of 0.079 free-electron masses binds it by under 0.01 eV. No negative state was found to be stable in the gap (though the crossing (+1/−1) lies only 0.05 eV inside the conduction band).", "Counting from the valence-band top, the study from r²SCAN+rVV10's energies, in the same gap, has (+1/−1) at 0.93 eV.", "At a charge of +1, it has 1 As at 1.55 Å."]}, "run_times": {"this_property": ["Our DFT code, r²SCAN single point, 2 runs (4 atoms): 5 s (108 k-points) and 6 s (392 k-points) on 4 vCPUs.", "Our DFT code, r²SCAN single point with band energies, 5 runs (4 atoms, 196 k-points): from 7 s (bands at 4 k-points) to 19 s (bands at 150 k-points) on 4 vCPUs, summing to 52 s.", "Our DFT code, HSE06 single point with band energies (4 atoms, 196 k-points, bands at 2 k-points): 53 s on 16 vCPUs (AMD EPYC).", "Our DFT code, r²SCAN DFPT Γ-point phonons, permittivity and Born charges with their ground state (4 atoms, 392 k-points, further k-points of its own for the field's response): 73 s on 16 vCPUs (AMD EPYC).", "pydefect, finite-size charge corrections, 17 runs: 2 to 3 s each on 4 vCPUs, summing to 36 s.", "Its runs, timed or not, include those on the perfect crystal, and the semilocal search for the defect's structures."]}}